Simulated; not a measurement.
{"formula": "La2Cu2Zn15", "space_group": "R-3m", "property": "electric field gradients and quadrupole couplings", "method": {"name": "r²SCAN", "program": "dft", "known_error": "In our tests on 74 crystals, 83 quadrupole couplings of various elements lay typically 10% from the measured ones, and within 25% four times in five, though small ones can be far off."}, "notes": ["The gradients are for atoms at rest. Vzz is the tensor's principal value of largest size. A coupling is the size of eQVzz/h, for the isotope's tabulated quadrupole moment Q (Stone, IAEA, INDC(NDS)-0833, 2021). A site's number counts its element's sites in the structure's order."], "caution": "Some of these results are doubtful; see the notes after them.", "values": {"sites": {"La": {"Vzz_1e21_V_per_m2": -2.05, "asymmetry": 0.0, "isotope": "139La", "quadrupole_coupling_size_MHz": 10.2, "highest_NQR_line_MHz": 2.19}, "Cu": {"Vzz_1e21_V_per_m2": -1.35, "asymmetry": 0.0, "Vzz_axis": "along c (towards a neighbouring Cu)", "isotope": "63Cu", "quadrupole_coupling_size_MHz": 7.18, "highest_NQR_line_MHz": 3.59}, "Zn1": {"Vzz_1e21_V_per_m2": 1.84, "asymmetry": 0.48, "isotope": "67Zn", "quadrupole_coupling_size_MHz": 5.42, "highest_NQR_line_MHz": 1.56}, "Zn2": {"Vzz_1e21_V_per_m2": -3.56, "asymmetry": 0.29, "isotope": "67Zn", "quadrupole_coupling_size_MHz": 10.5, "highest_NQR_line_MHz": 3.1}, "Zn3": {"Vzz_1e21_V_per_m2": 1.22, "asymmetry": 0.48, "isotope": "67Zn", "quadrupole_coupling_size_MHz": 3.59, "highest_NQR_line_MHz": 1.03}}}, "structure": {"cell": {"a": 8.953, "c": 13.164}, "sites": [["La", "6c", 0, 0, 0.3374], ["Cu", "6c", 0, 0, 0.099], ["Zn", "9d", 0.5, 0, 0.5], ["Zn", "18f", 0.2827, 0, 0], ["Zn", "18h", 0.1662, 0.8338, 0.489]], "relaxed_in": "r²SCAN", "starting_structure": "a calculated one from the Alexandria database"}, "ground_state": {"method": "r²SCAN", "program": "dft", "energy_above_hull_meV_per_atom": 34, "magnetic_order": "none"}, "notes_on_the_results": {"notes": ["By Löwdin's projections, Cu's d orbitals hold 9.81 electrons, and dxy + dx²−y² − (dxz + dyz)/2 − dz² is 0.00, with z along the axis of Vzz. These counts move charge from anions to cations, so they compare only between sites with like neighbours, and to about 0.03 electron. A positive imbalance makes Vzz more positive, but uneven p orbitals, which aren't counted, often outweigh it.", "At La, Zn1, Zn2 and Zn3, a coarser mesh of k-points may change the gradient by up to a quarter, or by 0.04 × 10²¹ V/m² where it is small."]}, "run_times": {"this_property": ["r²SCAN single point with electric field gradients, 2 runs (19 atoms): 19 s (400 k-points) and 28 s (720 k-points) on 16 vCPUs (AMD EPYC).", "r²SCAN single point (19 atoms, 400 k-points): 30 s on 16 vCPUs (AMD EPYC).", "Together these used 21 vCPU-minutes."]}}